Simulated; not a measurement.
{"formula": "ZnMnCr4Se8", "space_group": "F-43m", "property": "phonon spectrum", "method": {"name": "harmonic phonons by finite displacements in r²SCAN", "program": "The DFT code for the forces and phonopy 4.13 for the interpolation, with our own scripts for the force constants and sums", "known_error": "In our tests of r²SCAN on magnetic insulators, mostly with a U, the highest optical frequency at Γ, without any longitudinal shift, was typically 1% from the measured one and at worst 35% (17 crystals), and the entropy, which lacks the spins' part, up to 22% too low (4)."}, "notes": ["The force constants are from frozen waves at 3 distinct wavevectors, on a superlattice that is at least 14 Å across.", "The LO–TO splitting is from Born charges and ε∞ found by perturbation theory with PBEsol+U, on the crystal as relaxed in PBEsol+U, with a U of 2.8 eV on Cr and 3.9 eV on Mn, so the longitudinal modes and the highest frequency are less sure than the rest.", "The sums over the modes are given whether or not the crystal survives to each temperature, and leave out anharmonicity, thermal expansion and the spins' part.", "An instability between the calculated wavevectors could be missed, as could a weak one to a uniform strain.", "The Debye temperature is that of a Debye spectrum with the same mean frequency, and can lie far from the usual one, which rests on the sound waves.", "The dispersion's lines are in the reciprocal axes of the conventional cell, and run from Γ up to the wave that doubles the primitive cell. A point with * is interpolated, which is least sure for the lowest branches, and can make a real mode imaginary. At ζ = 0 the longitudinal modes have their shift for that direction.", "The remaining notes are on the crystal's structure and ground state.", "r²SCAN can choose the wrong magnetic order, or give one to a crystal that really has none."], "caution": "The crystal's structure or ground state is in some doubt; see the notes after the results.", "values": {"has_imaginary_modes": false, "highest_frequency_cm-1": 294, "optical_frequencies_at_gamma_cm-1": [95, 95, 95, 99, 99, 99, 110, 110, 110, 141, 141, 141, 147, 147, 150, 150, 173, 173, 173, 198, 198, 198, 205, 223, 234, 234, 234, 235, 235, 241, 241, 241, 263, 263, 263, 286, 286, 286, 294], "frequencies_at_zone_boundary_cm-1": {"L": [52, 52, 74, 74, 86, 101, 101, 108, 113, 124, 125, 125, 133, 138, 138, 150, 150, 151, 155, 155, 168, 168, 182, 196, 201, 201, 222, 228, 228, 235, 237, 237, 248, 250, 250, 258, 258, 268, 268, 274, 287, 292], "X": [69, 69, 75, 75, 103, 105, 105, 111, 118, 120, 120, 122, 125, 134, 147, 147, 150, 151, 151, 152, 168, 168, 186, 188, 200, 200, 225, 227, 227, 236, 236, 245, 245, 250, 256, 260, 262, 262, 270, 270, 277, 278]}, "dispersion_cm-1": {"(ζ, 0, 0)": {"ζ = 0": [0, 0, 0, 95, 95, 95, 99, 99, 100, 110, 110, 110, 141, 141, 141, 147, 147, 150, 150, 173, 173, 173, 198, 198, 200, 205, 223, 234, 234, 234, 235, 235, 241, 241, 241, 263, 263, 274, 286, 286, 287, 294], "ζ = 1/2*": [42, 42, 68, 87, 87, 102, 102, 102, 103, 112, 114, 114, 134, 147, 147, 148, 149, 150, 153, 165, 168, 168, 189, 198, 200, 200, 223, 231, 231, 234, 237, 240, 243, 243, 245, 263, 263, 275, 279, 279, 280, 287], "ζ = 1": [69, 69, 75, 75, 103, 105, 105, 111, 118, 120, 120, 122, 125, 134, 147, 147, 150, 151, 151, 152, 168, 168, 186, 188, 200, 200, 225, 227, 227, 236, 236, 245, 245, 250, 256, 260, 262, 262, 270, 270, 277, 278]}, "(ζ, ζ, 0)": {"ζ = 0": [0, 0, 0, 95, 95, 95, 99, 99, 100, 110, 110, 110, 141, 141, 141, 147, 147, 150, 150, 173, 173, 173, 198, 198, 200, 205, 223, 234, 234, 234, 235, 235, 241, 241, 241, 263, 263, 274, 286, 286, 287, 294], "ζ = 1/2*": [48, 60, 77, 84, 92, 98, 100, 103, 110, 111, 113, 132, 135, 146, 148, 148, 150, 151, 153, 155, 160, 169, 187, 192, 201, 202, 222, 228, 231, 235, 236, 237, 247, 247, 250, 258, 264, 267, 272, 279, 283, 285], "ζ = 1": [69, 69, 75, 75, 103, 105, 105, 111, 118, 120, 120, 122, 125, 134, 147, 147, 150, 151, 151, 152, 168, 168, 186, 188, 200, 200, 225, 227, 227, 236, 236, 245, 245, 250, 256, 260, 262, 262, 270, 270, 277, 278]}, "(ζ, ζ, ζ)": {"ζ = 0": [0, 0, 0, 95, 95, 95, 99, 99, 100, 110, 110, 110, 141, 141, 141, 147, 147, 150, 150, 173, 173, 173, 198, 198, 200, 205, 223, 234, 234, 234, 235, 235, 241, 241, 241, 263, 263, 274, 286, 286, 287, 294], "ζ = 1/4*": [31, 31, 66, 88, 88, 90, 101, 101, 106, 114, 114, 114, 141, 141, 146, 149, 149, 152, 152, 162, 171, 171, 190, 199, 199, 200, 222, 231, 231, 236, 236, 238, 243, 244, 244, 262, 262, 276, 278, 278, 287, 291], "ζ = 1/2": [52, 52, 74, 74, 86, 101, 101, 108, 113, 124, 125, 125, 133, 138, 138, 150, 150, 151, 155, 155, 168, 168, 182, 196, 201, 201, 222, 228, 228, 235, 237, 237, 248, 250, 250, 258, 258, 268, 268, 274, 287, 292]}}, "density_of_states": {"bin_width_cm-1": 20, "percent_of_modes": [0, 1, 2, 4, 7, 11, 7, 15, 5, 5, 4, 14, 9, 11, 4]}, "mean_frequency_cm-1": 178, "mean_frequency_by_element_cm-1": {"Zn": 139, "Mn": 172, "Cr": 226, "Se": 159}, "debye_temperature_of_the_mean_frequency_K": 341, "widest_gap_cm-1": 16, "branch_groups": [{"branches": 22, "range_cm-1": [0, 173], "kinetic_energy_percent": {"Se": 73, "Cr": 11}}, {"branches": 4, "range_cm-1": [182, 205], "kinetic_energy_percent": {"Se": 74, "Zn": 18}}, {"branches": 16, "range_cm-1": [221, 294], "kinetic_energy_percent": {"Cr": 59, "Se": 31}}], "zero_point_energy_meV_per_atom": 33.0, "vibrational_free_energy_meV_per_atom": {"50 K": 33, "100 K": 29, "200 K": 12, "298 K": -16, "600 K": -145, "1000 K": -375}, "vibrational_entropy_J_per_K_mol_atoms": {"50 K": 2.8, "100 K": 10.0, "200 K": 22.9, "298 K": 31.9, "600 K": 48.7, "1000 K": 61.3}, "isochoric_heat_capacity_J_per_K_mol_atoms": {"50 K": 6.2, "100 K": 15.0, "200 K": 21.5, "298 K": 23.3, "600 K": 24.5, "1000 K": 24.8}, "isochoric_specific_heat_at_298_K_J_per_g_K": 0.34, "mean_on_site_force_constant_N_per_m": {"Zn": 84, "Mn": 109, "Cr": 171, "Se": 133}, "rms_displacement_along_one_axis_at_298_K_Å": {"Zn": 0.098, "Mn": 0.094, "Cr": 0.081, "Se": 0.085}, "rms_displacement_along_one_axis_at_0_K_Å": {"Zn": 0.047, "Mn": 0.047, "Cr": 0.042, "Se": 0.04}}, "structure": {"cell": {"a": 10.598}, "sites": [["Zn", "4a", 0, 0, 0], ["Mn", "4c", 0.25, 0.25, 0.25], ["Cr", "16e", 0.6251, 0.6251, 0.6251], ["Se", "16e", 0.3857, 0.3857, 0.3857], ["Se", "16e", 0.8656, 0.8656, 0.8656]], "relaxed_in": "r²SCAN", "starting_structure": "a guess, made by putting other elements into another crystal's structure, and relaxing or resizing it with learned potentials"}, "ground_state": {"method": "r²SCAN", "program": "dft", "energy_above_hull_meV_per_atom": 0, "magnetic_order": "ferromagnetic"}, "notes_on_the_results": {"notes": ["The optical frequencies at Γ are without the shift of the longitudinal modes, which takes none above the highest.", "The zone's boundary is listed only where a wave doubles the cell. The softest mode there has 69% of its kinetic energy on Se and 23% on Cr, and moves the atoms mostly across the wavevector.", "The forces are those of its calculated ferromagnetic order at 0 K.", "The remaining notes are on the crystal's structure and ground state.", "The gap depends on the magnetic order: on the k-points of the final runs in r²SCAN, an order with opposed spins at +9.5 meV per Mn or Cr atom has a gap about 0.4 eV wider than the given order's.", "Without a U, the gap in r²SCAN of a compound with moments on an open d shell can be several times too narrow."]}, "run_times": {"this_property": ["r²SCAN single point (14 atoms, 6×6×6 k-mesh, spin-polarised): 49 s on 4 vCPUs (AMD EPYC).", "r²SCAN single point, 24 runs (spin-polarised): from 67 s (14 atoms, 6×6×6 k-mesh) to 3.8 min (28 atoms, 108 k-points) on 16 vCPUs (AMD EPYC), summing to 53 min.", "PBEsol+U single point, 14 runs (14 atoms, spin-polarised): from 5 s (16 k-points, light settings) to 21 s (3×3×3 k-mesh) on 4 vCPUs (AMD EPYC), summing to 3.1 min.", "PBEsol+U search for the lowest filling of the orbitals, 2 runs (14 atoms, 2×2×2 k-mesh, spin-polarised, light settings): 5 to 11 s each on 4 vCPUs (AMD EPYC).", "PBEsol+U relaxation (14 atoms, 4×4×4 k-mesh, spin-polarised, 5 steps): 22 s on 4 vCPUs (AMD EPYC).", "PBEsol+U single point with band energies, 3 runs (14 atoms, 5×5×5 k-mesh, spin-polarised): from 15 s (bands at 6 k-points) to 34 s (bands at 33 k-points) on 4 vCPUs (AMD EPYC), summing to 73 s.", "PBEsol+U DFPT permittivity and Born charges with their ground state (14 atoms, 5×5×5 k-mesh, further k-points of its own for the field's response, spin-polarised): 48 s on 16 vCPUs (AMD EPYC).", "phonopy, phonon spectrum and thermal properties from given force constants (14 atoms): 2 s on 4 vCPUs (AMD EPYC).", "phonopy, phonon density of states from given force constants (14 atoms): 2 s on 4 vCPUs (AMD EPYC).", "phonopy, phonon dispersion from given force constants (14 atoms): 2 s on 4 vCPUs (AMD EPYC).", "Together these used 15 vCPU-hours."]}}